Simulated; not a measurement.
{"formula": "Tl2AgCuBr6", "space_group": "P2_1/c", "property": "Bader charges", "method": {"name": "r²SCAN+U+rVV10 (U = 3 eV on Cu), with Bader's analysis of the density", "program": "our DFT code", "known_error": "In our tests on over 100 crystals, our DFT code's and VASP's mean charges of an element differed by 0.01 e in the median, and by about 0.3 e at most, in perchlorates, where our DFT code's match a calculation with all the electrons."}, "notes": ["A Bader charge is not an oxidation state: in a salt it's usually smaller, and in an alloy it also counts how the atoms share the space.", "Our own script averages the atoms' charges, and gives any maximum of the density on a bond between two like atoms of a non-metal or metalloid to those atoms.", "Electrons between the atoms, as in an electride, count as an atom's unless the density has a maximum there.", "The values leave out spin–orbit coupling."], "caution": "The crystal's structure or ground state is in some doubt; see the notes after the results.", "structure": {"cell": {"a": 7.177, "b": 7.231, "c": 12.79, "beta": 122.63}, "sites": [["Tl", "4e", 0.2643, 0.0418, 0.7524], ["Ag", "2a", 0, 0, 0], ["Cu", "2d", 0.5, 0, 0.5], ["Br", "4e", 0.196, -0.008, 0.2373], ["Br", "4e", 0.2469, 0.6957, 0.0188], ["Br", "4e", 0.3235, 0.228, 0.0204]], "relaxed_in": "r²SCAN+U+rVV10 (U = 3 eV on Cu)", "starting_structure": "a calculated one from the Alexandria database"}, "values": {"mean_charges_e": {"Tl": 0.74, "Ag": 0.64, "Cu": 0.72, "Br": -0.47}, "mean_basin_volumes_Å3": {"Tl": 31.3, "Ag": 16.9, "Cu": 11.7, "Br": 31.4}}, "ground_state": {"method": "r²SCAN+U+rVV10", "program": "our DFT code", "energy_above_hull_meV_per_atom": 29, "magnetic_order": "none"}, "notes_on_the_results": {"notes": ["The remaining notes are on the crystal's structure and ground state.", "The crystal comes out as a metal with its U, which suits insulators: a U favours moments, and an order of charges or orbitals that would open a gap can be missed."]}, "run_times": {"this_property": ["Our DFT code, r²SCAN+U+rVV10 single point with Bader charges (20 atoms, 168 k-points): 73 s on 16 vCPUs (Intel Xeon)."]}}